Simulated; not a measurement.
{"formula": "NaPTeO5", "space_group": "P-1", "property": "refractive index and optical absorption", "method": {"name": "r²SCAN by independent particles, moved to HSE06's gap, without excitons, local fields, phonons or spin–orbit coupling", "program": "dft", "known_error": "In our tests on 54 crystals with direct gaps over 1.2 eV, it missed the refractive index measured below the gap by 3% on average, while Abbe numbers were about a quarter too high, and absorption near the edge was often only half the measured."}, "notes": ["If p, d or f levels of Te form a band edge, spin–orbit coupling mixes them, which can brighten a weak or forbidden transition, though not one that parity forbids, and can shrink the spread between polarisations.", "Coordinates of k are in the reciprocal axes of the conventional cell.", "The remaining notes are on the crystal's structure and ground state.", "The gap in r²SCAN is typically 20 to 30% too narrow, by our tests."], "caution": "Some of these results are doubtful; see the notes after them.", "structure": {"cell": {"a": 5.637, "b": 6.529, "c": 6.834, "alpha": 103.14, "beta": 106.66, "gamma": 109.38}, "sites": [["Na", "2i", 0.1738, 0.3567, 0.1219], ["P", "2i", 0.1777, 0.3633, 0.6748], ["Te", "2i", 0.3804, 0.9443, 0.7448], ["O", "2i", 0.0396, 0.6419, 0.2397], ["O", "2i", 0.0508, 0.2121, 0.4253], ["O", "2i", 0.2612, 0.9326, 0.9795], ["O", "2i", 0.3739, 0.6099, 0.7012], ["O", "2i", 0.3769, 0.2755, 0.8015]], "relaxed_in": "r²SCAN", "starting_structure": "a calculated one from the Open Quantum Materials Database"}, "values": {"refractive_index_at_long_wavelengths": 1.82, "electronic_permittivity": 3.31, "refractive_index_at_589_nm": 1.85, "refractive_index_at_589_nm_by_polarisation": {"at 28° from c": 1.75, "at 13° from b": 1.89, "at 48° from a": 1.92}, "birefringence_at_long_wavelengths": 0.152, "birefringence_at_589_nm": 0.169, "abbe_number": 34, "onset_of_direct_absorption_at_1_per_μm_eV": 5.19, "onset_above_band_gap_eV": 0.11, "onset_of_direct_absorption_at_10_per_μm_eV": 5.56, "direct_absorption_at_589_nm_per_μm": 0, "efficiency_of_an_ideal_solar_cell_0.5_μm_thick_by_direct_absorption_percent": 0.0}, "ground_state": {"method": "r²SCAN", "program": "dft", "energy_above_hull_meV_per_atom": 0, "magnetic_order": "none"}, "notes_on_the_results": {"notes": ["Every transition is moved up by 0.81 eV, which makes the least direct gap 5.19 eV, as in HSE06. The band gap in HSE06 is 5.09 eV, and without phonons nothing is absorbed between the two.", "The transition across r²SCAN's least direct gap, at a point near k = (−0.48, 0.54, 0.19), is weak: its Kane energy 2|p|²/m is 0.51 eV, as a mean over polarisations. The first transition at that point whose mean Kane energy is 1 eV or more lies 0.37 eV higher.", "Some polarisation reaches 1 per μm at 5.19 eV, and at 5.53 eV all of them do, a spread of 0.35 eV. The first polarisation lies at 44° from a and the last at 35° from c, 90° apart.", "Up to 12 eV, the mean ε₂, smoothed, has peaks of 4.0 at 7.0 eV, 4.1 at 7.9 eV and 1.9 at 9.7 eV.", "Spin–orbit coupling, which is left out, narrows the least direct gap by 0.06 eV, and may move the onsets by as much.", "The onsets share the error of HSE06's gap. In our tests on crystals other than halides to which it gave 4 to 6 eV, HSE06 missed 14 measured band gaps by 0.4 eV on average, nearly always too narrow, and 28 edges of absorption by as much, either way."]}, "run_times": {"this_property": ["HSE06 single point with band energies (16 atoms, 36 k-points, bands at 8 k-points): 22 s on 16 vCPUs (AMD EPYC).", "r²SCAN single point with independent-particle optics, 2 runs (16 atoms, 80 k-points): 27 s (1 k-point for the optics, 28 empty bands) and 4.8 min (47 empty bands) on 4 vCPUs (AMD EPYC).", "Together these used 27 vCPU-minutes."]}}